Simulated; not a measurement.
{"formula": "NbSbO4", "space_group": "Pna2_1", "property": "point defect", "of": {"defect": "Nb on Sb's site"}, "method": {"name": "DD-RSH-CAM supercell at one k-point, with the atoms held where r²SCAN left them after a search in PBEsol, and corrected for its size", "program": "VASP 6.6.1, with our DFT code for the band gap and the permittivities, and pydefect 0.10.1 for the correction"}, "notes": ["Charges from +2 to −2 were calculated, in a supercell of 96 atoms whose images lie 11.1 Å apart. There, at one mean-value k-point, away from Γ, VASP relaxed 23 defect structures with PBEsol, and then, with r²SCAN, the best at each charge that the defect held. A relaxation stops, often at its first step in the second functional, once it is predicted to gain under 4 meV more in the first or 8 meV in the second, and that gain is counted. One that runs out of steps may have up to 50 meV left. The size correction (after Kumagai and Oba) uses a static permittivity of 28 to 127 by axis.", "VASP then ran DD-RSH-CAM on five of the defect's structures and on the perfect cell, with the atoms held. Those are the states that were stable in r²SCAN or might become so, with any other spin that lay lowest in PBEsol but that neither of the two could hold, and the hybrid hasn't tested any other charge. The valence-band top is the perfect cell's highest level, moved by r²SCAN's step from its k-point to the true top, and the gap of 4.3 eV is DD-RSH-CAM's by our DFT code. These values leave out spin–orbit coupling, which narrows the ground state's gap by 0.02 eV. DD-RSH-CAM's share of exact exchange falls from 100% at short range to 18% at long range, which is the inverse of the crystal's electronic permittivity, and is half way between at 0.4 Å. Where a band edge is made of d levels whose shell isn't full, DD-RSH-CAM's gap can be far too wide: by 1 to 3 eV in the monoxides from MnO to NiO (Liu et al., 2020, J. Phys.: Condens. Matter 32, 015502). In our tests it is 0.7 eV too wide in TiO₂, whose shell is empty, and in LiCoO₂, whose cobalt has no moment, it is 6.5 eV where HSE06 gives 4.2.", "Where Nb has a partly filled d or f shell, its levels are less sure, since its structures and spins come from semilocal functionals, and a hybrid too can misplace such a shell.", "Each charge's spin was chosen at a k-point that splits degenerate levels, and in PBEsol unless another came close there, so a higher one may be the true one. Only the nearest neighbours are listed, so longer bonds may be left out.", "The remaining notes are on the crystal's structure and ground state.", "The gap in r²SCAN is typically 20 to 30% too narrow, by our tests."], "caution": "Some of these results are doubtful; see the notes after them.", "structure": {"cell": {"a": 5.567, "b": 4.93, "c": 11.915}, "sites": [["Nb", "4a", 0.1066, 0.014, 0], ["Sb", "4a", 0.0405, 0.4521, 0.253], ["O", "4a", 0.0768, 0.7025, 0.4361], ["O", "4a", 0.138, 0.2188, 0.5373], ["O", "4a", 0.1474, 0.8343, 0.8359], ["O", "4a", 0.1729, 0.1667, 0.1462]], "relaxed_in": "r²SCAN", "starting_structure": "a measured one from the Crystallography Open Database"}, "values": {"host_band_gap_eV": 4.3, "stable_charges": null, "transition_levels": [{"charges": "+2/+1", "above_valence_band_eV": 2.74, "below_conduction_band_eV": 1.56}, {"charges": "+1/0", "above_valence_band_eV": 2.97, "below_conduction_band_eV": 1.32}, {"charges": "0/-1", "above_valence_band_eV": null, "below_conduction_band_eV": null}]}, "ground_state": {"method": "r²SCAN", "program": "our DFT code", "energy_above_hull_meV_per_atom": 0, "magnetic_order": "none"}, "notes_on_the_results": {"notes": ["The study in r²SCAN has these doubts. At a charge of −1, but for the move of the conduction-band bottom to HSE06's, electrons are bound hardly more deeply than in the perfect crystal, if at all, and may lie on the host. So that charge isn't counted. Whether a charge more negative than 0 is stable isn't known, since that turns on an energy that this method can't give. The hybrid ran only on its structures, so a level beside a charge of −1 isn't settled here either.", "As the Fermi level rises through the gap, the defect's charge seems to go from +2 to +1, then 0, then −1. (+2/+1) lies 2.74 eV above the valence-band top and 1.56 eV below the conduction-band bottom. (+1/0) lies 2.97 eV above the valence-band top and 1.32 eV below the conduction-band bottom. (0/−1) isn't settled, and came out 3.52 eV above the valence-band top and 0.78 eV below the conduction-band bottom.", "Counting from the valence-band top, the study from r²SCAN's energies, in HSE06's gap of 3.7 eV, has (+2/+1) at 2.62 eV; (+1/0) at 2.63 eV; (0/−1) at 3.53 eV. That puts (+2/+1) 1.11 eV, (+1/0) 1.10 eV and (0/−1) 0.19 eV below HSE06's conduction-band bottom. Not all of that study's levels are settled.", "At a charge of +2, it has 6 O at 1.97 to 2.17 Å, where Sb had 3 O at 2.02 to 2.08 Å, and one O atom has moved 1.1 Å towards the defect's site. At a charge of +1, with one unpaired electron and 80% of the atoms' spin on one Nb, it has 6 O at 2.02 to 2.18 Å, where Sb had 3 O at 2.02 to 2.08 Å, and one O atom has moved 1.0 Å towards the defect's site. At a charge of 0, with two unpaired electrons and 75% of the atoms' spin on one Nb, it has 5 O at 1.96 to 2.26 Å, where Sb had 3 O at 2.02 to 2.08 Å. At a charge of −1, with one unpaired electron and 55% of the atoms' spin on one Nb, it has 5 O at 1.98 to 2.27 Å, where Sb had 3 O at 2.02 to 2.08 Å.", "At a charge of 0, DD-RSH-CAM leaves a force of 1.2 eV/Å, net of any in the perfect cell, on an atom, so that state might gain up to some tenths of an eV by relaxing.", "In r²SCAN another spin lay about as low at a charge of −1. The hybrid may not have been run with that spin, so such a charge may be more stable than it seems here.", "The charge +1 is stable by only 0.11 eV, which is within this method's error, so it may not be stable at all."], "on_the_method": {"known_error": "This sort of defect wasn't checked systematically, but donors' levels deeper than 0.1 eV were 0.4 eV from measured ones on average, and anion vacancies' 0.2 eV."}}, "run_times": {"this_property": ["Our DFT code, r²SCAN DFPT permittivity and Born charges with their ground state (24 atoms, 24 k-points, further k-points of its own for the field's response): 39 s on 16 vCPUs (AMD EPYC).", "Our DFT code, RPA@r²SCAN dielectric matrix at one q-point with its ground state (24 atoms, 4 k-points, 1,364 empty bands, 150 eV screening cutoff): 2.0 min on 16 vCPUs (AMD EPYC).", "Our DFT code, DD-RSH-CAM single point (24 atoms, 24 k-points): 1.8 min on 16 vCPUs (AMD EPYC).", "Our DFT code, DD-RSH-CAM's screened stand-in single point with band energies (24 atoms, 24 k-points, bands at 1 k-point): 1.9 min on 16 vCPUs (AMD EPYC).", "Our DFT code, r²SCAN single point (24 atoms, 24 k-points): 15 s on 4 vCPUs (AMD EPYC).", "Our DFT code, HSE06 single point (24 atoms, 24 k-points): 84 s on 16 vCPUs (AMD EPYC).", "Our DFT code, HSE06 single point with band energies (24 atoms, 24 k-points, bands at 1 k-point): 95 s on 16 vCPUs (AMD EPYC).", "Our DFT code, r²SCAN single point with band energies (24 atoms, 64 k-points, bands at 4 k-points): 27 s on 4 vCPUs (AMD EPYC).", "Our DFT code, r²SCAN DFPT Γ-point phonons, permittivity and Born charges with their ground state (24 atoms, 24 k-points, further k-points of its own for the field's response): 3.2 min on 16 vCPUs (Intel Xeon).", "Our DFT code, r²SCAN DFPT Γ-point phonons with their ground state (24 atoms, 120 k-points): 7.3 min on 16 vCPUs (Intel Xeon).", "pydefect, finite-size charge corrections, 25 runs: 2 to 3 s each on 4 vCPUs (AMD EPYC), summing to 66 s.", "Its runs, timed or not, include those on the perfect crystal, and the semilocal search for the defect's structures."]}}